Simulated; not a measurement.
{"material": "amorphous Si₄₇N₂₅H₁₉C₉ at 2.020 g/cm³", "family": "covalent amorphous films", "design": {"base": "Si", "second": "N", "second_percent": 25, "third": "H", "third_percent": 19, "fourth": "C", "fourth_percent": 9, "packing": 79}, "nominal_atomic_percent": {"C": 9.0, "H": 19.0, "N": 25.0, "Si": 47.0}, "method": "One cell of this glass, which learned potentials quenched from the melt and DFT then relaxed. One cell's values scatter about the glass's. Springs hindered gas molecules from forming while it was hot, and where there is Si they also hinder any O from bonding to C or H. The density is an input. So fast a quench leaves far more dangling bonds than a real film has, and the composition may really crystallise or unmix. VASP then calculated the cells in r²SCAN+rVV10 at one k-point, without spin. A cell counts as relaxed if no force is over 0.15 eV/Å. A learned potential proposes how the ions follow a strain or a field, and directions in which it slides are pinned. That can leave one cell's modulus a fifth too high. The moduli are Voigt's averages, an upper bound. Neighbours are counted within 0.4 Å of the sum of their covalent radii but not across four-membered rings, and their means are over the atoms other than hydrogen. The mean bond length averages each kind of bond's median, and leaves out bonds to hydrogen. The formation energy is from the elements' crystals and molecules, whose runs had their own cutoff and k-meshes, with no correction. The electrons' responses are plain r²SCAN's. The spectrum is of independent electrons on a finer mesh, with the empty bands raised by HSE06's shift. The index is at 633 nm, from ε∞ in a finite field, with that spectrum's dispersion. A defect's absorption can pull a cell's index below √ε∞.", "check_against_measurements": {"summary": "Against measurements on deposited films, at their measured densities, this method's mean error, and its root-mean-square error in a change, were: Young's modulus 15% high and 31% (9 cases, and 4 with no value); index 31% high and 76% (10 cases, and 7 with no value); dielectric constant κ 4% low and 23% (13 cases, and 1 with no value). Over amorphous materials of all sorts, they were 1% high and 2% for 50 bond lengths, and 1% high and 13% for 53 coordination numbers. The index did no better than predicting no change. No formation energy or thermal conductivity was compared.", "properties": {"Young's modulus": {"bar": "missed, with an error in a change of 31%, against a bar of 22% and 143% for predicting no change", "least_change_taken_as_resolved": "37%"}, "dielectric constant κ": {"bar": "missed, with an error in a change of 23%, against a bar of 15% and 40% for predicting no change", "least_change_taken_as_resolved": "27%"}, "mean bond length": {"bar": "missed, with an error in a change of 2.7% among films, against a bar of 2% and 22% for predicting no change", "least_change_taken_as_resolved": "4%"}, "mean coordination number": {"bar": "missed, with an error in a change of 13% (15% among films), against a bar of 10% and 69% for predicting no change", "least_change_taken_as_resolved": "17%"}}, "failed": {"refractive index": "an error in a change of 76%, against a bar of 3.5% and 18% for predicting no change"}}, "atoms_in_the_cell": {"C": 11, "H": 22, "N": 28, "Si": 54}, "density_g_per_cm3": 2.02, "youngs_modulus_gpa": 87.525, "mean_coordination": 3.613, "mean_bond_length_angstrom": 1.961, "formation_energy_ev_per_atom": -0.322, "pressure_gpa": -3.166, "bulk_modulus_gpa": 62.012, "shear_modulus_gpa": 34.601, "hse06_gap_between_levels_at_gamma_ev": 0.153, "failures": ["It gave no response to a field. Its gap in r²SCAN is under 0.25 eV, which is too narrow for a finite field."], "structure_from_the_learned_potential": {"cubic_cell_side_angstrom": 11.925, "positions_angstrom": {"C": [[7.65, 6.023, 10.085], [8.937, 1.703, 7.156], [2.903, 2.597, 9.861], [7.687, 10.542, 0.679], [5.185, 4.434, 4.81], [4.14, 0.721, 7.856], [3.16, 0.18, 8.973], [2.343, 1.231, 9.664], [5.746, 3.848, 3.731], [9.795, 10.85, 7.864], [5.146, 2.809, 2.83]], "H": [[4.14, 4.293, 5.081], [6.124, 6.991, 4.772], [9.942, 1.922, 6.784], [10.839, 9.938, 5.616], [11.321, 8.982, 10.108], [2.445, 11.433, 8.475], [3.764, 6.069, 10.825], [4.252, 2.351, 3.262], [4.818, 3.29, 1.897], [4.712, 1.576, 8.224], [9.809, 11.1, 8.926], [7.401, 8.459, 9.119], [3.943, 2.679, 9.538], [5.855, 3.976, 10.82], [2.659, 0.788, 1.458], [10.799, 11.058, 7.503], [3.543, 1.108, 7.022], [1.214, 11.657, 6.505], [9.624, 9.771, 7.81], [8.237, 2.306, 6.568], [2.878, 2.879, 10.921], [8.046, 10.501, 9.873]], "N": [[10.4, 1.055, 3.564], [11.025, 10.812, 5.139], [5.145, 10.542, 1.094], [3.611, 9.616, 10.96], [7.766, 3.685, 8.942], [6.991, 11.701, 7.813], [8.09, 1.175, 10.11], [4.745, 9.997, 8.27], [6.54, 1.228, 0.642], [6.849, 9.505, 3.579], [8.251, 8.004, 1.786], [5.725, 11.499, 10.358], [6.472, 0.041, 3.147], [9.264, 0.979, 0.971], [9.834, 5.858, 0.417], [8.249, 3.412, 11.722], [8.317, 11.434, 5.253], [6.217, 8.334, 11.46], [5.443, 10.868, 5.658], [10.695, 10.609, 0.14], [9.325, 5.67, 7.466], [8.172, 5.09, 2.192], [9.391, 10.533, 2.793], [9.136, 8.32, 11.212], [6.46, 5.798, 7.327], [10.302, 3.363, 1.774], [7.959, 2.478, 2.914], [7.956, 4.842, 5.054]], "Si": [[7.754, 8.755, 0.257], [5.418, 8.249, 3.789], [0.382, 6.974, 4.769], [7.575, 4.098, 3.487], [8.621, 9.004, 3.165], [9.535, 1.937, 2.387], [11.83, 4.093, 2.129], [4.701, 9.006, 0.305], [4.075, 7.378, 2.005], [0.738, 11.393, 5.109], [7.845, 5.308, 8.301], [8.828, 2.309, 8.921], [2.042, 4.162, 9.111], [0.013, 4.796, 10.163], [7.247, 11.671, 9.515], [1.863, 9.204, 10.901], [9.368, 11.177, 1.114], [8.509, 11.848, 6.959], [9.49, 5.497, 5.677], [9.285, 6.688, 10.661], [6.504, 10.557, 2.156], [0.283, 1.181, 3.585], [0.496, 6.873, 7.276], [0.682, 7.911, 0.734], [10.625, 6.199, 8.638], [3.943, 8.698, 7.409], [6.445, 5.477, 5.649], [2.23, 10.224, 3.738], [6.52, 7.542, 9.907], [2.056, 7.95, 8.746], [11.741, 4.644, 5.071], [4.264, 10.727, 9.776], [1.551, 11.827, 1.924], [9.774, 11.479, 4.2], [10.732, 8.984, 11.48], [10.001, 7.309, 4.193], [6.167, 11.546, 0.065], [11.153, 2.779, 9.36], [11.733, 5.724, 0.435], [6.77, 11.076, 4.599], [5.167, 6.777, 8.152], [0.46, 11.169, 11.738], [7.272, 4.241, 10.519], [8.068, 1.666, 11.789], [6.515, 1.599, 2.385], [5.379, 11.316, 7.323], [1.824, 8.02, 2.951], [1.302, 3.306, 3.734], [9.099, 6.551, 2.095], [9.106, 4.302, 0.961], [4.165, 9.648, 5.176], [0.434, 4.303, 7.436], [0.613, 0.978, 10.134], [3.331, 6.037, 9.386]]}}, "structure_relaxed_by_dft": {"cubic_cell_side_angstrom": 11.925, "positions_angstrom": {"C": [[7.607, 6.007, 10.098], [8.936, 1.69, 7.161], [2.881, 2.628, 9.672], [7.685, 10.536, 0.685], [5.19, 4.435, 4.816], [4.189, 0.694, 7.892], [3.179, 0.155, 8.985], [2.328, 1.233, 9.622], [5.741, 3.857, 3.727], [9.845, 10.821, 7.855], [5.149, 2.828, 2.799]], "H": [[4.147, 4.275, 5.096], [6.269, 6.93, 5.008], [9.922, 1.955, 6.757], [10.858, 9.917, 5.57], [11.327, 8.999, 10.094], [2.486, 11.42, 8.437], [3.687, 6.085, 10.869], [4.221, 2.39, 3.182], [4.897, 3.307, 1.839], [4.797, 1.511, 8.297], [9.822, 11.041, 8.928], [7.384, 8.465, 9.138], [3.838, 2.722, 9.147], [5.802, 3.932, 10.813], [2.683, 0.763, 1.504], [10.847, 11.081, 7.513], [3.622, 1.119, 7.053], [1.183, 11.676, 6.555], [9.702, 9.738, 7.755], [8.184, 2.261, 6.597], [3.096, 2.898, 10.718], [8.097, 10.474, 9.898]], "N": [[10.394, 1.057, 3.572], [11.031, 10.816, 5.13], [5.144, 10.54, 1.094], [3.605, 9.59, 10.969], [7.791, 3.67, 8.977], [7.034, 11.648, 7.824], [8.089, 1.156, 10.124], [4.778, 9.967, 8.288], [6.545, 1.212, 0.651], [6.841, 9.49, 3.566], [8.286, 8.007, 1.784], [5.75, 11.462, 10.358], [6.468, 0.039, 3.161], [9.253, 0.97, 0.98], [9.818, 5.854, 0.39], [8.208, 3.411, 11.75], [8.325, 11.415, 5.256], [6.209, 8.319, 11.488], [5.455, 10.849, 5.669], [10.696, 10.608, 0.149], [9.288, 5.685, 7.474], [8.207, 5.1, 2.228], [9.369, 10.536, 2.8], [9.137, 8.312, 11.203], [6.421, 5.749, 7.373], [10.296, 3.35, 1.756], [7.955, 2.478, 2.919], [7.95, 4.807, 5.089]], "Si": [[7.764, 8.754, 0.266], [5.282, 8.39, 3.634], [0.395, 7.009, 4.766], [7.58, 4.103, 3.504], [8.624, 8.991, 3.18], [9.532, 1.94, 2.388], [11.829, 4.121, 2.07], [4.692, 9.009, 0.318], [3.997, 7.368, 1.947], [0.726, 11.44, 5.146], [7.826, 5.285, 8.321], [8.842, 2.29, 8.941], [1.973, 4.207, 9.09], [11.895, 4.815, 10.157], [7.28, 11.633, 9.53], [1.857, 9.169, 10.893], [9.364, 11.172, 1.123], [8.546, 11.823, 6.961], [9.467, 5.486, 5.694], [9.262, 6.662, 10.646], [6.501, 10.564, 2.159], [0.272, 1.218, 3.605], [0.459, 6.97, 7.284], [0.686, 7.885, 0.69], [10.601, 6.237, 8.622], [3.965, 8.676, 7.433], [6.438, 5.515, 5.656], [2.205, 10.247, 3.77], [6.51, 7.544, 9.927], [2.041, 7.972, 8.741], [11.732, 4.654, 5.12], [4.272, 10.708, 9.786], [1.535, 11.834, 1.95], [9.773, 11.476, 4.196], [10.732, 8.987, 11.47], [10.004, 7.322, 4.232], [6.168, 11.538, 0.066], [11.145, 2.775, 9.418], [11.732, 5.721, 0.41], [6.773, 11.071, 4.601], [5.147, 6.725, 8.189], [0.464, 11.176, 11.753], [7.228, 4.225, 10.537], [8.065, 1.663, 11.8], [6.515, 1.596, 2.39], [5.415, 11.284, 7.343], [1.784, 8.066, 2.923], [1.263, 3.351, 3.721], [9.149, 6.55, 2.111], [9.098, 4.304, 0.967], [4.144, 9.681, 5.177], [0.361, 4.417, 7.462], [0.633, 1.039, 10.212], [3.295, 6.049, 9.417]]}}, "run_times": ["melt and quenches on learned NEPs in LAMMPS, and an anneal on PET-MAD-S 1.6, 6 runs (113 to 115 atoms): 3,259 to 4,030 s each on 4 vCPUs (Intel Xeon).", "r²SCAN+rVV10 relaxation in VASP, 6 runs (113 to 115 atoms): 453 to 2,082 s each on 16 vCPUs (AMD EPYC, Intel Xeon).", "r²SCAN response to a field in VASP, 3 runs (113 to 114 atoms): 1,072 to 2,033 s each on 16 vCPUs (AMD EPYC, Intel Xeon).", "r²SCAN+rVV10 force constants in VASP, 3 runs (113 to 114 atoms): 604 to 1,237 s each on 16 vCPUs (AMD EPYC, Intel Xeon).", "r²SCAN+rVV10 elastic constants in VASP, 6 runs (113 to 115 atoms): 1,033 to 1,972 s each on 16 vCPUs (AMD EPYC, Intel Xeon).", "HSE06 levels in VASP, 4 runs (113 to 115 atoms): 99 to 522 s each on 16 vCPUs (AMD EPYC, Intel Xeon).", "r²SCAN optical spectrum in VASP, 4 runs (113 to 115 atoms): 698 to 906 s each on 16 vCPUs (AMD EPYC).", "r²SCAN response to a field in VASP (again, by damped steps, as the Born charges had missed their sum rule), 2 runs (113 to 114 atoms): 6,945 to 7,298 s each on 16 vCPUs (AMD EPYC).", "r²SCAN response to a field in VASP, with no result: 138 s on 16 vCPUs (AMD EPYC)."]}